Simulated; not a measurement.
{"subject": "Diffusion of one Rh adatom on Rh(111) with a quarter monolayer of S", "series": ["Adatoms on Rh(111) with a quarter monolayer of S, in which the adatom changes", "Rh adatoms on Rh(111), with a quarter monolayer of an adsorbate, in which the adsorbate changes"], "substrate": "The cell has Rh₆₄S₄ and one adatom, in 10.69 × 10.69 Å at 60°, and is 23.6 Å high. It was cut from the fcc crystal (a = 3.780 Å in PBEsol), with close-packed rows along x, and its lowest 32 atoms are held. The added element's arrangement is a chosen model, p(2×2) and begun in the fcc hollows, and wasn't compared with others, such as mixed, clustered or misfitted ones. The clean slab was relaxed in each semilocal method, also from one random shake, which found nothing lower by over 0.02 eV. The lowest site's slab was also relaxed without its adatom. It ended under that clean slab, by 0.24 eV in PBEsol (with atoms moved by up to 1.5 Å), 0.20 eV in r²SCAN+rVV10 (with atoms moved by up to 1.5 Å) and 0.21 eV in RPBE (with atoms moved by up to 1.6 Å). So there adsorption energies count from that reconstructed layer, which this cell's size may select, and whose arrangement the site may or may not share. The clean surface's other values, the changes from it and the names of places are of the first structure. No other reconstruction was tried, whatever the real face does.", "method": {"PBEsol": "Plane-wave PAW in the DFT code, with a cutoff of 420 eV (the middle of a smooth one), 3 × 3 k-points centred on Γ, Gaussian smearing of 0.15 eV extrapolated to zero, and a dipole correction. Sites and saddles were run without spin, unless a test of each found a lower magnetic state. Each site and saddle is converged to 0.03 eV/Å on DFT's own forces, and each saddle's DFT curvature along its path is negative or nearly zero, unless a doubt says otherwise. Forces had an SCF tolerance of 1e-6 eV an atom, which is looser than the default. Each energy had the default, and the program's search for lower electronic states. In a magnetic slab that search keeps the order of the slab's moments.", "r²SCAN+rVV10": "Converged in the same way at its own lattice constant (+0.2%), with a cutoff of 450 eV. Its points began at PBEsol's, and it had no search of its own for other sites or paths.", "RPBE": "Converged in the same way at its own lattice constant (+1.9%), with a cutoff of 420 eV. Its points began at PBEsol's, and it had no search of its own for other sites or paths.", "search": "The learned potential PET-MAD-S v1.6.0, corrected to this case's 150 PBEsol points, proposed the structures. From 9 unlike places it found 36 sites and traced 204 paths between sites. Exchange with the surface's atoms isn't covered. Every energy here is DFT's, but which sites a saddle joins, and the stability of each point in other directions, rest on that corrected potential.", "left_out": "The energies have no zero-point or thermal part, and no spin–orbit coupling. The cell is neutral, and the surface has no defects but those named."}, "known_errors": ["No measurement on a strained, capped, alloyed or partly covered metal was compared. Against 87 measured barriers on flat faces, mostly of metals, r²SCAN+rVV10's median error is 26% (0.08 eV), more often too high than too low, which misses our mark of 20%. Between cases that share an adatom or a substrate and differ by over 0.1 eV, it has the right order in 169 of 186 pairs, with a mean error of 47% of the mean difference. The measurements have errors too, and those of different laboratories sometimes differ severalfold. On the 67 that all three have, the median errors are 25% in r²SCAN+rVV10, 26% in PBEsol and 19% in RPBE.", "Against 26 measured adsorption energies of metal atoms, nearly all on metals, r²SCAN+rVV10's median error is 26% (0.53 eV; always guessing the measured median gives 15%), and it binds too strongly in 21. That misses our mark of 10%.", "A harder search from other starts, begun on another potential, was made for 24 random cases of this sort. It changed none of 31 barriers by over 0.03 eV, and 2 more had a value in only one of the searches. Rearranged structures are only met by chance, and it met one over 0.1 eV below the usual search's lowest in 1 of those cases. In one its lowest site was 1.6 eV (20%) higher.", "In 15 random cases on flat metals, two more layers with a finer k-mesh and more vacuum changed barriers by a mean of 0.01 eV (2% of their mean size) and at most 0.03 eV, and adsorption energies by a mean of 0.04 eV (1% or less of their mean size) and at most 0.14 eV. In 1 case the larger cell gave no barrier. In one more the two cells' lowest sites were unlike structures, 2.8 eV apart.", "In 11 random cases on flat metals, a wider cell changed barriers by a mean of 0.01 eV (3% of their mean size) and at most 0.07 eV, and adsorption energies by a mean of 0.04 eV (1% of their mean size) and at most 0.11 eV. In one more the two cells' lowest sites were unlike structures, 1.1 eV apart."], "meanings": "An adsorption energy is from the clean slab and the free atom, and is negative where the atom binds. A barrier for hopping is the highest saddle on the lowest route that was found from the adatom's lowest site to a copy of it, less that site's energy. A structure counts as rearranged, and not as a site, if an atom of the slab has left its place, or if the adatom lies over 2 Å below where it would touch the slab from above (by covalent radii). The capping S isn't counted in that height, so a site may lie between the caps or under them. At a site the S may have moved to the next hollow, but not off the slab.", "doubts": ["Some of these results are doubtful; see the notes after them."], "energies_eV": {"barrier for hopping, in the easiest direction": {"PBEsol": 0.592, "r²SCAN+rVV10": 0.546, "RPBE": 0.532}, "adsorption energy": {"PBEsol": -5.461, "r²SCAN+rVV10": -4.609, "RPBE": -3.948}}, "agreement_between_methods": ["The barrier for hopping spans 0.060 eV among these 3 methods, or 11% of their mean size.", "The adsorption energy spans 1.513 eV among these 3 methods, or 32% of their mean size.", "They agree on the sign of each energy that more than one of them gives."], "rates_per_second": {"about": "At 25, 100, 250 and 400 °C, for crossing one copy of that saddle from the site that its barrier counts from, by transition-state theory with no tunnelling or recrossing. The prefactors haven't been checked against measurements, and an error of 0.1 eV in a barrier changes a rate 49-fold at 25 °C and 5.6-fold at 400 °C.", "hopping, in the easiest direction": {"prefactor": "6.2e12, 7.8e12, 1.1e13, 1.4e13 (assumed to be kT/h, so these rates may be tenfold off or more)", "PBEsol": "6.1e2, 7.9e4, 2.2e7, 5.2e8", "r²SCAN+rVV10": "3.7e3, 3.3e5, 6.0e7, 1.1e9", "RPBE": "6.3e3, 5.1e5, 8.2e7, 1.5e9", "fastest_over_slowest": "10, 6.5, 3.8, 2.8"}}, "routes_in_PBEsol": {"barrier for hopping, in the easiest direction": "Routes of this height span the whole plane. On the corrected potential one of them has 11 moves, of 0.0, 0.5, 1.9, 0.5, 0.0, 1.5, 0.0, 0.2, 0.0, 1.5 and 0.0 Å, and advances by (5.3, 0.0) Å. A move of under 0.3 Å is the surface's own rearrangement, such as a dimer's flip. At its highest saddle it is mostly the surface's atoms that move."}, "sites_and_saddles_in_PBEsol": {"lowest site": {"nearest_neighbours_A": "1 S at 2.35, 1 S at 2.37, 1 Rh at 2.54, 2 Rh at 2.58", "height_over_the_clean_slab's_outermost_atom_A": 0.38, "most_displaced_atom_of_the_slab": "S, by 1.53 Å, with its neighbours 2 Rh at 2.23, 1 Rh at 2.24 Å", "adatom's_Bader_charge_e": 0.17, "adatom's_Hirshfeld_moment_muB": 0.0, "atoms_around_the_adatom_A": "Rh 0.00 0.00 0.00; S 2.33 0.12 -0.26; S -2.36 0.07 -0.27; Rh 0.01 1.55 -2.02; Rh -1.31 -0.87 -2.05; Rh 1.33 -0.86 -2.04; Rh -2.64 1.51 -1.99; Rh 2.66 1.52 -1.99; Rh 0.01 -3.12 -2.06"}, "saddle of the hop": {"energy_over_the_lowest_site_eV": 0.592, "place": "an fcc hollow (above no atom of the second layer)", "nearest_neighbours_A": "1 S at 2.36, 1 S at 2.38, 1 Rh at 2.52, 1 Rh at 2.58, 1 Rh at 2.59", "height_over_the_clean_slab's_outermost_atom_A": 0.37, "most_displaced_atom_of_the_slab": "S, by 0.70 Å", "adatom's_Bader_charge_e": 0.18, "adatom's_Hirshfeld_moment_muB": 0.0, "adatom's_rough_share_of_the_motion_along_the_path": 0.0, "atoms_around_the_adatom_A": "Rh 0.00 0.00 0.00; S -1.08 -2.08 -0.26; S 1.26 2.00 -0.27; Rh 1.30 -0.76 -2.01; Rh -0.11 1.57 -2.04; Rh -1.44 -0.71 -2.03; Rh -0.01 -3.08 -1.97; Rh 2.65 1.56 -1.99; Rh -2.73 1.55 -1.97"}, "other site 1": {"energy_over_the_lowest_site_eV": 0.047, "nearest_neighbours_A": "1 S at 2.36, 1 S at 2.38, 1 Rh at 2.53, 2 Rh at 2.58", "height_over_the_clean_slab's_outermost_atom_A": 0.38, "most_displaced_atom_of_the_slab": "S, by 1.53 Å, with its neighbours 1 Rh at 2.23, 2 Rh at 2.24 Å", "adatom's_Bader_charge_e": 0.18, "adatom's_Hirshfeld_moment_muB": 0.0, "atoms_around_the_adatom_A": "Rh 0.00 0.00 0.00; S 1.25 1.99 -0.25; S -1.12 -2.08 -0.27; Rh 1.32 -0.75 -2.02; Rh -0.11 1.59 -2.03; Rh -1.40 -0.70 -2.05; Rh 2.63 1.57 -1.98; Rh -0.04 -3.06 -1.99; Rh -2.73 1.61 -1.97"}}, "clean_surface": {"work_function_eV": {"PBEsol": 5.27, "r²SCAN+rVV10": 5.38, "RPBE": 5.15}, "largest_Hirshfeld_moment_of_an_atom_muB": {"PBEsol": 0.0, "r²SCAN+rVV10": 0.55, "RPBE": 0.0}}, "free_atom": {"moment_muB": {"PBEsol": 3.0, "r²SCAN+rVV10": 3.0, "RPBE": 3.0}}, "notes_on_the_results": {"doubts": ["The search in PBEsol stopped at its limit of paths or time, with rival routes untraced, so a barrier may be too high, and the direction that is called the easiest is only the easiest that was found.", "For the lowest site, saddle of the hop and other site 1, the program warned in r²SCAN+rVV10 that it couldn't confirm the electronic state as the lowest.", "The clean slab is magnetic in r²SCAN+rVV10 (up to 0.55 μB on an atom), but not in PBEsol and RPBE. That magnetism may be an error of the functional, which its values then carry."]}, "run_times": ["r²SCAN+rVV10 relaxation of a bulk metal in the DFT code (1 atoms): 9 s on 8 vCPUs (AMD EPYC).", "r²SCAN+rVV10 relaxation of a clean slab (68 atoms): 1,399 s on 16 vCPUs (AMD EPYC).", "PBEsol relaxation of a bulk metal in the DFT code (1 atoms): 8 s on 8 vCPUs (AMD EPYC).", "PBEsol relaxation of a clean slab, 2 runs (68 atoms): 77 to 306 s each on 16 vCPUs (AMD EPYC).", "search for sites and paths on the learned potential PET-MAD-S v1.6.0 (69 atoms): 4,823 s on 8 vCPUs (AMD EPYC).", "PBEsol single points that steer the search in the DFT code, 36 runs (69 atoms): 50 to 338 s each on 16 vCPUs (AMD EPYC, AMD EPYC 9755, AMD EPYC 9R45, Intel Xeon, Intel Xeon 6975P-C).", "search for sites and paths on the learned potential PET-MAD-S v1.6.0, corrected to the DFT points so far, 11 runs (69 atoms): 3,485 to 14,863 s each on 16 vCPUs (AMD EPYC, Intel Xeon).", "PBEsol points that settle a minimum, and its search for lower states, in the DFT code, 2 runs (69 atoms): 258 to 260 s each on 16 vCPUs (AMD EPYC).", "PBEsol points that settle a saddle, and its search for lower states, in the DFT code, 12 runs (69 atoms): 263 to 549 s each on 16 vCPUs (AMD EPYC, AMD EPYC 9755, Intel Xeon, Intel Xeon 6975P-C).", "PBEsol single point of a clean slab, with the search for lower states, in the DFT code (68 atoms): 312 s on 16 vCPUs (AMD EPYC).", "PBEsol states of a free atom in the DFT code (1 atoms): 15 s on 8 vCPUs (AMD EPYC).", "r²SCAN+rVV10 single point of a clean slab, with the search for lower states, in the DFT code (68 atoms): 525 s on 16 vCPUs (AMD EPYC).", "r²SCAN+rVV10 states of a free atom in the DFT code (1 atoms): 35 s on 8 vCPUs (AMD EPYC).", "r²SCAN+rVV10 points that settle a minimum, and its search for lower states, in the DFT code, 2 runs (69 atoms): 103 to 107 s each on one H100.", "r²SCAN+rVV10 points that settle a saddle, and its search for lower states, in the DFT code, 3 runs (69 atoms): 60 to 131 s each on one H100.", "RPBE relaxation of a bulk metal in the DFT code (1 atoms): 8 s on 8 vCPUs (AMD EPYC).", "RPBE relaxation of a clean slab, 2 runs (68 atoms): 191 to 401 s each on 16 vCPUs (AMD EPYC, Intel Xeon).", "RPBE single point of a clean slab, with the search for lower states, in the DFT code (68 atoms): 836 s on 16 vCPUs (Intel Xeon).", "RPBE states of a free atom in the DFT code (1 atoms): 13 s on 8 vCPUs (AMD EPYC).", "RPBE points that settle a minimum, and its search for lower states, in the DFT code, 2 runs (69 atoms): 32 to 34 s each on one H100.", "RPBE points that settle a saddle, and its search for lower states, in the DFT code, 3 runs (69 atoms): 35 to 36 s each on one H100.", "PBEsol relaxation of a clean slab (68 atoms): 10 s on one H100.", "PBEsol single point of a clean slab, with the search for lower states, in the DFT code (68 atoms): 24 s on one H100.", "r²SCAN+rVV10 relaxation of a clean slab (68 atoms): 17 s on one H100.", "r²SCAN+rVV10 single point of a clean slab, with the search for lower states, in the DFT code (68 atoms): 51 s on one H100.", "RPBE relaxation of a clean slab (68 atoms): 11 s on one H100.", "RPBE single point of a clean slab, with the search for lower states, in the DFT code (68 atoms): 20 s on one H100."]}